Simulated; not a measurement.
{"material": "amorphous SiO₂/largely crystalline HfO₂ with an oxide layer of 50% Ba and 50% Yb", "family": "dipole layers between amorphous silica and largely crystalline hafnia", "design": {"dopant": "Ba", "codopant": "Yb", "share": 50}, "added_cations_1e14_per_cm2": {"Ba": 3.63, "Yb": 3.63}, "method": "Learned potentials made this structure. NEP89 quenched the two films, and PET-MAD relaxed them, and then, with every mass set to 25 u, melted the middle of the stack at 5000 K, held it at 3200 K for 4.5 ps, cooled it to 1400 K in 9 ps and then to 100 K, and relaxed it. r²SCAN in VASP at 420 eV (PAW, Γ point, dipole correction) then relaxed it for up to 12 steps, towards 0.12 eV/Å. Atoms tagged 0 stayed where the potentials put them, and those tagged 2 moved as one body. A threshold shift is the vacuum step of a blank, which is the same stack with a layer of HfO₂, less this stack's. The learned potential is poor for open 4f shells, so it melted Lu in place of Yb, and only the DFT relaxation tells the two apart. There Yb is trivalent, with its 4f electrons held in the core, so their levels are left out of the gap. Our DFT code has no PAW file of Eu, Gd or Yb with 4f in the core, so VASP calculated these cells. The undoped ones are our DFT code's.", "check_against_measurements": "This method missed its check: for six elements, differences between mean shifts were 0.32 V off, where 0.25 was allowed and predicting no change gives 0.44. That supports a large change's direction, and not its size. The other quantities are unchecked. No measured shift was compared for Ba. No measured shift was compared for Yb.", "limits": "There is no silicon channel, gate metal or fixed charge, and the layer was put at the interface by hand. The potentials have no explicit long-range electrostatics. PET-MAD's energies favour large dipoles more than r²SCAN's do, so it probably exaggerates differences between layers. The slab's free faces can set its gap. The melt's height is fixed by an assumed volume for each oxide, which the added thickness mostly repeats.", "note": "This is one small glass. Its step scatters from glass to glass by 0.6 to 1.2 V, depending on the layer, so only the mean of many is a prediction. A state's shares are of its weight inside VASP's PAW spheres, and another division would give other shares.", "zero_of_the_shifts": "The blank only adds HfO₂ to HfO₂, which should shift nothing, yet its vacuum step lies 0.26 ± 0.05 V from that of the stack with no layer, for an unknown cause. So the zero of these shifts is unsure by about that much, and those from the blank were mostly more negative than the measured ones.", "threshold_shift_of_all_cells_V": {"mean": -0.922, "standard_error": 0.08, "cells": 127, "mean_from_the_stack_with_no_layer": -0.654}, "r2SCAN": {"vacuum_step_hafnia_less_silica_eV": -0.359, "slab_gap_eV": 4.5, "highest_filled_state_shares": {"O": 0.93, "Si": 0.0, "Hf": 0.05, "Ba": 0.0, "Yb": 0.02}, "lowest_empty_state_shares": {"O": 0.28, "Si": 0.07, "Hf": 0.56, "Ba": 0.02, "Yb": 0.08}, "threshold_shift_V": -0.374, "largest_force_left_eV_per_angstrom": 0.21, "dopants": {"Ba": {"effective_coordination_number": 5.2, "oxygen_bond_angstrom": 2.694, "share_of_its_oxygens_on_Si": 0.65, "share_of_its_oxygens_on_Hf": 0.35}, "Yb": {"effective_coordination_number": 5.36, "oxygen_bond_angstrom": 2.2, "share_of_its_oxygens_on_Si": 0.26, "share_of_its_oxygens_on_Hf": 0.74}}, "Si_O_Si_bridges": 44, "oxygens_on_one_Si": 8, "O_O_bonds": 0}, "structure_from_the_learned_potentials": {"cell_angstrom": [10.5, 10.5, 30.0], "elements": "O O Si O O O O O O O Si O O O Si Si O O Si Si O O Si Si O O Si O Si Si O Si Si Si Si Si O Si Si O Si O Si O O O O O Si O O O O O O Si O O O O O O O Si O O Si O O O O O O Hf Hf Hf O O O Hf O O O O O Hf O O O Hf Hf Hf O O O Hf O O O O O Hf O O O O O O O Hf O O O O Hf O Hf O O Hf Hf O O O Hf O O O O O Hf O Hf Hf Hf Hf O Hf O O O Hf O Hf O Ba O Yb Ba Ba Yb O Yb O O O Yb O O Ba O O", "tags": "101000101101001011110110100000111000111111111010111100001000001000010111221122212111221111121222212112122121221211111212211122222221111211122221111111111111111111", "positions_angstrom": [[6.114, 6.672, 10.61], [10.096, 2.97, 6.372], [0.795, 10.168, 11.687], [10.276, 7.886, 8.496], [8.275, 9.634, 7.852], [0.673, 5.413, 7.614], [8.137, 4.907, 10.741], [6.567, 9.819, 5.707], [1.147, 6.355, 10.081], [0.039, 1.107, 11.796], [7.968, 6.648, 6.721], [6.054, 1.836, 12.18], [10.433, 0.871, 7.917], [6.603, 4.826, 8.713], [6.237, 7.984, 13.572], [10.237, 1.318, 6.362], [2.357, 4.315, 14.92], [8.508, 2.331, 13.001], [7.598, 1.568, 11.866], [2.217, 5.536, 10.99], [8.426, 7.992, 5.865], [3.668, 2.433, 11.466], [5.047, 3.106, 12.096], [3.906, 7.888, 8.271], [3.56, 6.384, 11.308], [9.047, 0.356, 5.738], [1.273, 0.52, 8.748], [5.052, 3.951, 6.892], [8.095, 9.594, 6.239], [8.754, 8.41, 8.804], [4.619, 0.651, 16.748], [4.737, 7.447, 11.028], [3.112, 2.751, 9.955], [2.573, 0.771, 6.208], [4.541, 2.48, 7.342], [5.128, 10.182, 6.372], [1.963, 10.078, 12.751], [10.138, 2.419, 12.623], [8.536, 9.053, 11.872], [7.781, 8.009, 12.864], [6.598, 5.189, 10.27], [6.091, 9.117, 14.661], [1.616, 5.496, 14.049], [2.638, 4.287, 10.034], [1.61, 5.134, 12.426], [2.347, 10.496, 7.644], [4.765, 3.697, 13.536], [4.578, 6.407, 8.122], [9.02, 3.587, 10.274], [10.144, 3.579, 11.446], [5.639, 4.181, 11.067], [8.07, 2.258, 10.451], [7.896, 7.128, 8.29], [5.435, 1.147, 7.054], [3.135, 2.264, 6.546], [9.962, 4.317, 7.334], [7.824, 10.492, 11.974], [4.354, 2.448, 8.949], [2.32, 7.533, 8.033], [6.473, 6.124, 6.364], [8.878, 5.3, 6.611], [1.109, 0.936, 5.527], [4.234, 8.384, 9.792], [0.96, 6.769, 8.508], [9.624, 3.639, 8.781], [4.681, 8.892, 7.258], [5.628, 5.337, 7.515], [1.86, 1.868, 9.465], [3.78, 10.468, 5.448], [8.414, 8.631, 10.33], [0.408, 2.701, 13.955], [1.04, 10.021, 10.04], [5.797, 5.69, 22.541], [7.052, 2.188, 24.122], [8.636, 7.361, 19.037], [5.975, 2.163, 20.44], [8.52, 5.692, 22.728], [5.798, 2.188, 22.54], [5.76, 0.439, 24.497], [3.513, 7.435, 18.548], [5.758, 7.445, 24.497], [1.925, 3.961, 20.58], [4.947, 8.957, 18.685], [4.806, 2.461, 18.806], [0.505, 3.94, 24.489], [9.636, 7.44, 23.015], [0.149, 5.859, 14.598], [9.925, 7.409, 20.85], [7.718, 4.208, 16.851], [2.865, 0.47, 17.794], [6.321, 5.713, 17.268], [7.054, 9.187, 24.122], [7.148, 0.202, 20.263], [3.272, 2.191, 22.737], [5.801, 9.185, 22.539], [9.635, 3.94, 23.014], [0.506, 0.44, 24.49], [7.406, 5.673, 19.009], [8.522, 9.189, 22.729], [4.584, 3.964, 20.912], [7.166, 7.685, 20.388], [4.384, 7.443, 23.027], [9.932, 0.513, 20.855], [8.202, 7.438, 24.545], [2.947, 3.94, 24.549], [4.598, 7.39, 20.844], [5.759, 3.942, 24.498], [4.913, 5.565, 18.858], [8.2, 3.94, 24.541], [1.797, 9.189, 24.122], [9.974, 3.882, 20.832], [0.505, 7.44, 24.49], [1.754, 0.798, 16.268], [1.759, 0.253, 19.715], [6.048, 5.717, 20.534], [2.162, 2.483, 18.511], [0.793, 2.178, 20.264], [0.548, 5.684, 22.533], [9.989, 5.782, 18.811], [1.798, 5.688, 24.121], [7.054, 5.69, 24.122], [1.875, 7.678, 20.032], [4.684, 0.47, 20.934], [9.938, 2.128, 18.726], [9.635, 0.441, 23.016], [3.27, 9.193, 22.736], [2.946, 0.441, 24.552], [3.271, 5.692, 22.735], [0.545, 2.188, 22.535], [8.201, 0.439, 24.544], [4.386, 0.441, 23.028], [7.459, 7.55, 17.318], [8.567, 0.551, 18.895], [0.59, 9.235, 20.384], [5.737, 9.223, 20.484], [4.387, 3.943, 23.025], [5.128, 4.2, 16.459], [3.413, 3.968, 19.211], [2.553, 8.906, 17.554], [0.547, 9.185, 22.534], [8.518, 2.189, 22.728], [1.799, 2.19, 24.121], [2.944, 7.44, 24.55], [0.872, 5.788, 20.28], [10.124, 9.093, 12.208], [8.403, 5.193, 13.801], [5.149, 8.246, 12.36], [6.017, 9.229, 16.737], [1.43, 8.745, 15.068], [0.488, 3.33, 16.485], [6.101, 2.306, 17.097], [6.131, 6.46, 14.168], [4.304, 5.399, 14.889], [7.492, 0.253, 17.244], [4.671, 6.993, 16.746], [7.076, 3.918, 20.756], [8.601, 3.942, 19.192], [9.632, 9.2, 18.862], [7.338, 2.253, 18.867], [2.912, 1.711, 14.114], [2.337, 5.629, 18.639], [2.674, 6.728, 14.264]]}, "structure_after_r2SCAN": {"cell_angstrom": [10.5, 10.5, 30.0], "elements": "O O Si O O O O O O O Si O O O Si Si O O Si Si O O Si Si O O Si O Si Si O Si Si Si Si Si O Si Si O Si O Si O O O O O Si O O O O O O Si O O O O O O O Si O O Si O O O O O O Hf Hf Hf O O O Hf O O O O O Hf O O O Hf Hf Hf O O O Hf O O O O O Hf O O O O O O O Hf O O O O Hf O Hf O O Hf Hf O O O Hf O O O O O Hf O Hf Hf Hf Hf O Hf O O O Hf O Hf O Ba O Yb Ba Ba Yb O Yb O O O Yb O O Ba O O", "tags": "101000101101001011110110100000111000111111111010111100001000001000010111221122212111221111121222212112122121221211111212211122222221111211122221111111111111111111", "positions_angstrom": [[6.159, 6.702, 10.578], [10.096, 2.97, 6.372], [0.815, 10.137, 11.641], [10.276, 7.886, 8.496], [8.275, 9.634, 7.852], [0.673, 5.413, 7.614], [8.202, 4.946, 10.71], [6.567, 9.819, 5.707], [1.147, 6.368, 10.068], [0.0, 1.049, 11.671], [7.968, 6.648, 6.721], [6.119, 1.911, 12.277], [10.433, 0.871, 7.917], [6.603, 4.826, 8.713], [6.299, 8.044, 13.555], [10.237, 1.318, 6.362], [2.462, 4.429, 14.773], [8.629, 2.325, 13.019], [7.651, 1.588, 11.917], [2.22, 5.538, 10.948], [8.426, 7.992, 5.865], [3.746, 2.505, 11.478], [5.124, 3.192, 12.112], [3.906, 7.888, 8.271], [3.597, 6.339, 11.231], [9.047, 0.356, 5.738], [1.273, 0.52, 8.748], [5.052, 3.951, 6.892], [8.095, 9.594, 6.239], [8.754, 8.41, 8.804], [4.788, 0.947, 16.382], [4.758, 7.428, 11.004], [3.13, 2.749, 9.975], [2.573, 0.771, 6.208], [4.541, 2.48, 7.342], [5.128, 10.182, 6.372], [1.996, 10.098, 12.69], [10.248, 2.368, 12.553], [8.561, 9.069, 11.854], [7.801, 7.995, 12.807], [6.664, 5.224, 10.255], [6.156, 9.331, 14.444], [1.623, 5.593, 13.972], [2.611, 4.272, 10.006], [1.588, 5.2, 12.373], [2.347, 10.496, 7.644], [4.895, 3.874, 13.522], [4.578, 6.407, 8.122], [9.049, 3.591, 10.282], [10.211, 3.557, 11.406], [5.713, 4.204, 11.033], [8.068, 2.289, 10.488], [7.896, 7.128, 8.29], [5.435, 1.147, 7.054], [3.135, 2.264, 6.546], [9.962, 4.317, 7.334], [7.841, 10.504, 11.999], [4.354, 2.448, 8.949], [2.32, 7.533, 8.033], [6.473, 6.124, 6.364], [8.878, 5.3, 6.611], [1.109, 0.936, 5.527], [4.25, 8.391, 9.789], [0.96, 6.769, 8.508], [9.624, 3.639, 8.781], [4.681, 8.892, 7.258], [5.628, 5.337, 7.515], [1.887, 1.838, 9.501], [3.78, 10.468, 5.448], [8.399, 8.677, 10.31], [0.663, 2.571, 13.799], [1.065, 9.969, 9.994], [6.065, 5.999, 22.137], [7.32, 2.497, 23.718], [8.877, 7.64, 18.657], [6.251, 2.454, 20.068], [8.788, 6.001, 22.324], [6.066, 2.497, 22.136], [6.028, 0.748, 24.093], [3.741, 7.713, 18.377], [6.026, 7.754, 24.093], [2.204, 4.232, 20.16], [5.07, 9.405, 18.365], [5.053, 2.674, 18.49], [0.773, 4.249, 24.085], [9.904, 7.749, 22.612], [0.154, 5.818, 14.577], [10.124, 7.716, 20.454], [7.671, 4.499, 16.258], [3.12, 0.658, 17.581], [6.471, 6.096, 16.876], [7.322, 9.496, 23.718], [7.406, 0.504, 19.884], [3.54, 2.5, 22.333], [6.069, 9.494, 22.135], [9.903, 4.249, 22.61], [0.774, 0.748, 24.086], [7.654, 5.944, 18.551], [8.79, 9.498, 22.325], [4.858, 4.266, 20.503], [7.386, 7.966, 19.97], [4.652, 7.752, 22.623], [10.173, 0.776, 20.469], [8.47, 7.747, 24.142], [3.215, 4.249, 24.145], [4.836, 7.734, 20.443], [6.027, 4.251, 24.094], [5.157, 5.95, 18.56], [8.468, 4.249, 24.137], [2.065, 9.498, 23.718], [10.256, 4.224, 20.459], [0.773, 7.749, 24.086], [1.905, 0.902, 16.126], [2.027, 0.535, 19.463], [6.34, 6.014, 20.144], [2.444, 2.706, 18.186], [1.099, 2.448, 19.905], [0.816, 5.993, 22.129], [10.232, 6.077, 18.43], [2.066, 5.997, 23.717], [7.322, 5.999, 23.718], [2.095, 7.923, 19.786], [4.964, 0.782, 20.562], [10.187, 2.406, 18.424], [9.903, 0.75, 22.612], [3.538, 9.502, 22.333], [3.214, 0.75, 24.148], [3.539, 6.001, 22.331], [0.813, 2.497, 22.131], [8.469, 0.748, 24.14], [4.654, 0.75, 22.624], [7.631, 7.904, 16.993], [8.818, 0.846, 18.534], [0.812, 9.501, 20.01], [5.998, 9.547, 20.114], [4.655, 4.252, 22.621], [5.027, 4.485, 16.483], [3.714, 4.251, 18.778], [2.675, 9.135, 17.396], [0.815, 9.494, 22.131], [8.786, 2.498, 22.324], [2.067, 2.499, 23.717], [3.212, 7.749, 24.146], [1.12, 6.034, 19.909], [10.151, 9.06, 12.172], [8.418, 5.191, 13.748], [5.139, 8.141, 12.391], [6.201, 9.585, 16.486], [1.331, 8.856, 15.129], [0.674, 3.388, 16.2], [6.263, 2.638, 16.743], [6.254, 6.598, 14.349], [4.275, 5.589, 14.832], [7.736, 0.528, 16.899], [4.793, 7.324, 16.512], [7.356, 4.232, 20.376], [8.867, 4.238, 18.872], [9.862, 9.48, 18.458], [7.597, 2.566, 18.463], [3.169, 1.593, 14.032], [2.589, 5.933, 18.317], [2.611, 6.874, 14.189]]}, "run_times": ["melt and quench of 2 cells with the learned potential PET-MAD, 64 runs (162 atoms): 2,030 to 5,521 s each on 4 vCPUs (AMD EPYC, Intel Xeon).", "r²SCAN relaxation in VASP, 128 runs (162 atoms): 865 to 6,816 s each on 16 vCPUs (AMD EPYC, Intel Xeon).", "HSE06 single point in VASP, 4 runs (162 atoms): 1,138 to 2,024 s each on 16 vCPUs (AMD EPYC, Intel Xeon)."]}